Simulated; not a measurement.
{"formula": "KSr2TcO5", "space_group": "Immm", "property": "magnetic ground state among collinear orders", "method": {"name": "r²SCAN", "program": "dft", "known_error": "On oxides and halides that come out as metals without a U in our tests, it told rightly whether a magnet has a net moment or is an antiferromagnet in 25 of 44, and gave moments to 32 of 38 that have no magnetic order. Its competing phases and elements may have used any of our builds. Put on one zero, their energies agreed within 0.13 meV per atom in nine of ten, but about one magnetic run in fifty ended in another state."}, "notes": ["The moments are spins alone, and a site's is that within a sphere whose radius is about 0.4 of its atom's shortest bond. That holds only a third to three quarters of a 4d or 5d ion's spin.", "A label such as O2 counts that element's sites, in the structure's order.", "Without a U, r²SCAN can turn an insulating oxide or halide with moments into a metal.", "r²SCAN can give a metal moments that are too large, or that the real one lacks, and can choose the wrong order."], "caution": "Some of these results are doubtful; see the notes after them.", "structure": {"cell": {"a": 3.867, "b": 6.143, "c": 11.485}, "sites": [["K", "2a", 0, 0, 0], ["Sr", "4j", 0.5, 0, 0.2784], ["Tc", "2c", 0.5, 0.5, 0], ["O", "2d", 0.5, 0, 0.5], ["O", "8l", 0, 0.2182, 0.3728]], "relaxed_in": "r²SCAN", "starting_structure": "a calculated one from the Alexandria database"}, "values": {"magnetic_order": "antiferromagnetic", "kind_of_order_is_decided_in_this_method": false, "net_moment_μB_per_formula_unit": 0.0, "site_moments_μB": {"Tc": [1.04, -1.04], "O2": [0.08, -0.08]}, "list_of_orders": [{"order": "the ground state's order (spins opposed in none of the Tc–Tc pairs at 3.88 Å, none at 6.14 Å and all at 6.79 Å)", "energy_meV_per_magnetic_atom": -1.8}, {"order": "spins opposed in none of the Tc–Tc pairs at 3.88 Å, none at 6.14 Å and half at 6.79 Å", "energy_meV_per_magnetic_atom": -0.8}, {"order": "parallel spins", "energy_meV_per_magnetic_atom": 0}, {"order": "spins opposed in none of the Tc–Tc pairs at 3.88 Å, all at 6.14 Å and half at 6.79 Å", "energy_meV_per_magnetic_atom": 4.5}, {"order": "spins opposed in all of the Tc–Tc pairs at 3.88 Å, all at 6.14 Å and half at 6.79 Å", "energy_meV_per_magnetic_atom": 63}]}, "ground_state": {"method": "r²SCAN", "program": "dft", "energy_above_hull_meV_per_atom": 42}, "notes_on_the_results": {"notes": ["By their coarse meshes of k-points, the list's energies can be several meV off.", "The magnetic order is undecided, since the lowest states are too close to rank with confidence. One of them has a net moment of 2.0 μB per formula unit, and the values are for another. Spins are parallel out to 6.14 Å, and opposed in all of the Tc–Tc pairs at 6.79 Å and in none at 7.26 Å. The spins form alternating (001) layers, 5.7 Å apart. The pairs that O bridges at over 140° are Tc–O–Tc at 3.87 Å (180°), all parallel.", "This is the lowest state found from eight collinear starts. The list's distances and energies, per Tc, are from rougher runs with fewer k-points, on the structure relaxed from parallel spins. With the two compared states relaxed and with the full k-points, this state lies 2.1 meV per Tc below parallel spins. The list leaves out further states, from +63 up."]}}